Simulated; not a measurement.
{"formula": "Sr2(O2)Br3", "space_group": "C2/m", "property": "relaxed structure and formation energy", "method": {"name": "r²SCAN+rVV10", "program": "dft"}, "notes": ["A learned potential took the relaxation's first steps, and DFT finished it. No distortion of lower symmetry was looked for, except any that an order of spins or orbitals brings, so the crystal may be unstable against one.", "The hull is built from a list of measured and predicted phases of these elements, in the same method. Most of those were relaxed by a learned potential and then loosely by DFT, which in a few left the potential's cell as it was.", "A label such as Br1 counts that element's sites, in the structure's order.", "The formation energy is relative to fcc Sr (ferromagnetic in r²SCAN+rVV10, unlike the real metal; the moments lower that metal by about 8 meV per Sr atom), O₂ molecules and solid Br₂.", "Our list of phases has no other structure of this formula, so none was compared.", "Its gap is called direct or indirect in the zone of the magnetic cell, which is twice as large as the crystal's primitive cell and folds its bands.", "Where the moments lie on non-metals, the gap in r²SCAN+rVV10 can be far narrower than a hybrid functional's.", "r²SCAN+rVV10 can choose the wrong magnetic order, or give one to a crystal that really has none."], "values": {"formation_energy_eV_per_atom": -2.0, "energy_above_hull_meV_per_atom": 55, "cohesive_energy_eV_per_atom": 4.0, "band_gap_eV": 1.73, "gap_is_direct": false, "least_direct_gap_eV": 1.8, "density_g_per_cm3": 4.0, "volume_Å3_per_atom": 26.51, "magnetic_order": "antiferromagnetic", "kind_of_order_is_decided_in_this_method": true, "net_moment_μB_per_formula_unit": 0.0, "dimensions_of_bonding": 3, "is_polar": false, "nearest_neighbours_Å": {"O–O": 1.34, "Sr–O": 2.47, "Sr–Br": 3.07}, "neighbours": {"Sr": "2 O at 2.47 Å (32° apart) and 6 Br (2 at 3.07, 3 at 3.20 and 1 at 3.28 Å)", "O": "1 O at 1.34 Å and 2 Sr at 2.47 Å", "Br1": "4 Sr at 3.20 Å", "Br2": "4 Sr (2 at 3.07, 1 at 3.20 and 1 at 3.28 Å)"}, "lowest_mixture_of_other_formulas": [{"formula": "Sr4OBr6", "space_group": "P6_3mc", "share_of_atoms": 0.786, "formation_energy_eV_per_atom": -2.597, "structure_is_from": "the Materials Project"}, {"formula": "O2", "space_group": "C2/m", "share_of_atoms": 0.214, "formation_energy_eV_per_atom": -0.068, "structure_is_from": "the Materials Project"}], "energy_above_that_mixture_meV_per_atom": 55}, "structure": {"cell": {"a": 13.707, "b": 4.519, "c": 5.993, "beta": 89.69}, "sites": [["Sr", "4i", 0.3709, 0, 0.737], ["O", "4g", 0, 0.3517, 0], ["Br", "2c", 0, 0, 0.5], ["Br", "4i", 0.281, 0, 0.2449]], "relaxed_in": "r²SCAN+rVV10", "before_relaxation": {"source": "a calculated one from the Alexandria database", "space_group": "C2/m", "cell": {"a": 13.929, "b": 4.661, "c": 6.097, "beta": 90.54}, "sites": [["Sr", "4i", 0.3713, 0, 0.7342], ["O", "4g", 0, 0.3537, 0], ["Br", "2c", 0, 0, 0.5], ["Br", "4i", 0.2756, 0, 0.2454]]}}, "notes_on_the_results": {"notes": ["The lowest orders that were compared lie within 1 meV per magnetic atom of each other, so in this method the crystal would order only below about 10 K, if at all, unless other pairs of spins couple more strongly.", "Through its 2 O and 6 Br, Sr shares edges with 8 Sr, and corners with 4 Sr.", "The relaxed crystal is itself among the listed phases, one from Alexandria."], "on_the_method": {"known_error": "On compounds with a large volume per atom in our tests, it missed measured formation enthalpies by 0.06 eV per atom and volumes by 1.7% on average. Its competing phases and elements may have used any of our builds. Put on one zero, their energies agreed within 0.13 meV per atom in nine of ten, but about one magnetic run in fifty ended in another state."}}, "run_times": {"relaxation_and_ground_state": ["The learned potential PET-MAD, first guess at the structure, which DFT may not use (7 atoms): 10 s on 4 vCPUs (AMD EPYC).", "r²SCAN+rVV10 single point, 8 runs: from 9 s (7 atoms, 50 k-points, light settings) to 19 s (14 atoms, 25 k-points, spin-polarised, light settings) on 4 vCPUs (Intel Xeon), summing to 1.8 min.", "r²SCAN+rVV10 single point, 4 runs (spin-polarised): from 6 s (14 atoms, 24 k-points, light settings) to 22 s (14 atoms, 96 k-points) on 16 vCPUs (Intel Xeon), summing to 52 s.", "r²SCAN+rVV10 relaxation (7 atoms, 50 k-points, spin-polarised, 5 steps): 8 s on 16 vCPUs (Intel Xeon).", "r²SCAN+rVV10 single point with band energies, 2 runs (14 atoms, 96 k-points, spin-polarised): 17 s (bands at 39 k-points) and 34 s (bands at 78 k-points) on 16 vCPUs (Intel Xeon).", "Together these used 37 vCPU-minutes."]}}